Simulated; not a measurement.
{"formula": "TiPdSi", "space_group": "P2_1/m", "property": "optical response and colour of a metal", "method": {"name": "r²SCAN", "program": "dft", "known_error": "In our tests on 21 metals, its reflectance near 633 nm missed the measured one by 4 percentage points in the median, but by 19 to 28 in copper, TiN and AuAl₂, and in an earlier test by 38 in VN."}, "notes": ["The spectrum is that of independent particles, without local fields or spin–orbit coupling. The free electrons' damping isn't calculated, but taken as 0.1 eV. The transitions between bands are smeared by 0.1 eV, and their lifetimes, which would smooth peaks and dips, are left out.", "A reflectance is a flat surface's at normal incidence, and the colour is that of its mirror reflection in daylight. They and ε are means over polarisations. The film is free-standing and has that mean ε, and the sunlight is AM1.5G. The sphere is far smaller than the wavelength, and a value for a range is a mean over photon energy.", "The lowest plasmon is taken as the first energy at which ε₁ rises through zero with an ε₂ under 2, or under 5 if that zero is sharp. The strongest peak of energy loss can lie far higher. Over 8 eV ε₁ often grazes zero, so the plasmon can be many eV wide, and another zero could have counted. Its energy hasn't been tested against measurement."], "caution": "The crystal's structure or ground state is in some doubt; see the notes after the results.", "values": {"unscreened_plasma_energy_of_free_electrons_eV": 1.66, "least_unscreened_plasma_energy_over_polarisations_eV": 1.14, "polarisation_of_plasmon_and_onset": "in the direction in which the crystal conducts best", "lowest_plasmon_eV": 18.32, "interband_onset_eV": null, "reflectance_percent": {"450 nm": 51, "550 nm": 56, "633 nm": 58, "650 nm": 58}, "permittivity_at_633_nm": {"ε1": 1.6, "ε2": 27}, "interband_ε2": {"0.5 eV": 33, "0.75 eV": 29, "1 eV": 29, "1.25 eV": 33, "1.5 eV": 32, "2 eV": 26, "3 eV": 14, "5 eV": 9.2}, "colour_CIELAB": {"L*": 79, "a*": 0, "b*": 5, "C*": 5}, "sunlight_absorbed_by_an_opaque_piece_percent": 45, "daylight_through_a_10_nm_film_percent": 20, "width_of_hyperbolic_range_eV": 0.0, "absorption_of_a_small_sphere_in_water_um2_per_um3": {"400 to 700 nm": 14, "700 to 1350 nm": 3.4}, "mean_interband_ε2_from_800_to_2500_nm": 31}, "structure": {"cell": {"a": 6.407, "b": 3.768, "c": 10.985, "beta": 90.23}, "sites": [["Ti", "2e", 0.0236, 0.25, 0.2098], ["Ti", "2e", 0.5315, 0.25, 0.1182], ["Ti", "2e", 0.6528, 0.25, 0.4208], ["Pd", "2e", 0.0093, 0.25, 0.5922], ["Pd", "2e", 0.1463, 0.25, 0.9592], ["Pd", "2e", 0.6303, 0.25, 0.7056], ["Si", "2e", 0.2473, 0.25, 0.4173], ["Si", "2e", 0.2671, 0.25, 0.751], ["Si", "2e", 0.7532, 0.25, 0.9139]], "relaxed_in": "r²SCAN", "starting_structure": "a calculated one from the Alexandria database"}, "ground_state": {"method": "r²SCAN", "program": "dft", "energy_above_hull_meV_per_atom": 10, "magnetic_order": "none"}, "notes_on_the_results": {"notes": ["The free electrons' plasma energy is 1.66 eV (2.3 along b, 1.3 at 14° from c and 1.1 at 14° from a). The plasmon is given for light polarised in the direction in which the crystal conducts best. That polarisation's ε₁ first rises through zero at 0.43 eV, but with an ε₂ of 43 that is too damped to count as a plasmon. The lowest zero that is sharp, or has little loss, is the plasmon at 18.32 eV.", "Up to 8 eV, the mean ε₂ of the transitions between bands has a local peak of 34 at 1.4 eV. For light polarised in the direction in which the crystal conducts best, the ε₂ of the transitions between bands is already over 1 at 0.3 eV, the lowest energy that is looked at, so no onset is given. A clear window, in which it stays under 1 just above the plasmon, is looked for only where the plasmon lies under 5 eV.", "At 633 nm, by axis, ε is −1.5 + 29i at 8° from c, 2.6 + 25i along b and 3.7 + 28i nearly perpendicular to the bc plane. Depending on the polarisation, the reflectance runs from 55 to 60%, a contrast of 5 points.", "The absorption of a small sphere of it in water has no strong, clear peak between 0.5 and 5 eV, but rises to 53 μm² per μm³ by 5 eV. The sphere's plasmon needs ε₁ near −3.5 and a small ε₂.", "From 2.71 eV to 3.66 eV, ε₁ is negative for one polarisation and positive for another, and that is the widest of several such stretches. But to count as hyperbolic it has to be larger in size than ε₂ in both, and no such range is 0.05 eV wide. Within that stretch it comes nearest at 3.29 eV, where ε is −1.3 + 11i at 15° from c and 1.4 + 11i along b.", "The remaining notes are on the crystal's structure and ground state.", "The crystal lies 10 meV per atom above another structure of this formula, one from the Materials Project in space group Pnma."]}, "run_times": {"this_property": ["r²SCAN single point with independent-particle optics (18 atoms, 224 k-points, 56-point k-mesh for the optics, 245 bands, k·p interpolation between the k-points): 50 s on 16 vCPUs (AMD EPYC)."]}}